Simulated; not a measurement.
{"formula": "Cd2P2O7", "space_group": "P-1", "property": "infrared spectrum", "method": {"name": "r²SCAN, from the harmonic vibrations at Γ and the Born charges", "program": "dft", "known_error": "In our tests of r²SCAN on 200 measured infrared and Raman lines of 41 crystals, half of the frequencies were within 1.6% and nine in ten within 7%, soft ones worst, but no intensity was compared with a measurement."}, "notes": ["By symmetry, the optical modes are 33Ag, seen in Raman spectra alone; and 30Au, seen in infrared spectra alone.", "Only a few kinds of bond are examined in naming a mode's motion, so it may also stretch others.", "The lines are at their harmonic, transverse frequencies. Stability away from Γ wasn't calculated. Intensities are areas, averaged over directions and for a mole of the formula as it's written. A relative one has the largest as 100, and is null where symmetry forbids the line. Only the main shares of the kinetic energy are given.", "The remaining notes are on the crystal's structure and ground state.", "The gap in r²SCAN is typically 20 to 30% too narrow, by our tests."], "caution": "Some of these results are doubtful; see the notes after them.", "values": {"infrared_active_lines": 30, "strongest_line_cm-1": 1058, "its_intensity_km_per_mol": 1471, "total_intensity_km_per_mol": 7335, "highest_polar_longitudinal_frequency_cm-1": 1211, "lines": [{"frequency_cm-1": 61, "symmetry": "Au", "relative_intensity": 0, "raman_active": false, "kinetic_energy": "Cd 78%, O 18%"}, {"frequency_cm-1": 62, "symmetry": "Ag", "relative_intensity": null, "raman_active": true, "kinetic_energy": "Cd 93%"}, {"frequency_cm-1": 77, "symmetry": "Ag", "relative_intensity": null, "raman_active": true, "kinetic_energy": "Cd 80%"}, {"frequency_cm-1": 83, "symmetry": "Ag", "relative_intensity": null, "raman_active": true, "kinetic_energy": "Cd 78%, O 18%"}, {"frequency_cm-1": 94, "symmetry": "Au", "relative_intensity": 4, "raman_active": false, "kinetic_energy": "Cd 83%"}, {"frequency_cm-1": 96, "symmetry": "Ag", "relative_intensity": null, "raman_active": true, "kinetic_energy": "Cd 52%, O 34%"}, {"frequency_cm-1": 105, "symmetry": "Ag", "relative_intensity": null, "raman_active": true, "kinetic_energy": "Cd 73%, O 19%"}, {"frequency_cm-1": 110, "symmetry": "Ag", "relative_intensity": null, "raman_active": true, "kinetic_energy": "Cd 77%"}, {"frequency_cm-1": 116, "symmetry": "Au", "relative_intensity": 2, "raman_active": false, "kinetic_energy": "Cd 73%, O 19%"}, {"frequency_cm-1": 135, "symmetry": "Au", "relative_intensity": 8, "raman_active": false, "kinetic_energy": "O 58%, Cd 32%"}, {"frequency_cm-1": 137, "symmetry": "Ag", "relative_intensity": null, "raman_active": true, "kinetic_energy": "O 64%, P 19%, Cd 17%"}, {"frequency_cm-1": 151, "symmetry": "Au", "relative_intensity": 7, "raman_active": false, "kinetic_energy": "O 47%, Cd 44%"}, {"frequency_cm-1": 155, "symmetry": "Ag", "relative_intensity": null, "raman_active": true, "kinetic_energy": "Cd 48%, O 47%"}, {"frequency_cm-1": 158, "symmetry": "Ag", "relative_intensity": null, "raman_active": true, "kinetic_energy": "O 84%", "motion": "bends P₂O₇ groups"}, {"frequency_cm-1": 159, "symmetry": "Au", "relative_intensity": 13, "raman_active": false, "kinetic_energy": "O 53%, Cd 38%"}, {"frequency_cm-1": 177, "symmetry": "Ag", "relative_intensity": null, "raman_active": true, "kinetic_energy": "O 79%, P 21%"}, {"frequency_cm-1": 180, "symmetry": "Au", "relative_intensity": 7, "raman_active": false, "kinetic_energy": "O 73%, Cd 18%", "motion": "bends P₂O₇ groups"}, {"frequency_cm-1": 191, "symmetry": "Au", "relative_intensity": 2, "raman_active": false, "kinetic_energy": "O 83%"}, {"frequency_cm-1": 205, "symmetry": "Ag", "relative_intensity": null, "raman_active": true, "kinetic_energy": "O 77%", "motion": "bends P₂O₇ groups"}, {"frequency_cm-1": 223, "symmetry": "Au", "relative_intensity": 2, "raman_active": false, "kinetic_energy": "O 70%, P 21%", "motion": "stretches Cd–O"}, {"frequency_cm-1": 233, "symmetry": "Ag", "relative_intensity": null, "raman_active": true, "kinetic_energy": "O 55%, P 26%, Cd 19%", "motion": "stretches Cd–O"}, {"frequency_cm-1": 234, "symmetry": "Au", "relative_intensity": 3, "raman_active": false, "kinetic_energy": "O 78%", "motion": "stretches Cd–O"}, {"frequency_cm-1": 249, "symmetry": "Ag", "relative_intensity": null, "raman_active": true, "kinetic_energy": "O 84%", "motion": "stretches Cd–O"}, {"frequency_cm-1": 272, "symmetry": "Au", "relative_intensity": 6, "raman_active": false, "kinetic_energy": "O 77%", "motion": "stretches Cd–O"}, {"frequency_cm-1": 274, "symmetry": "Ag", "relative_intensity": null, "raman_active": true, "kinetic_energy": "O 67%, P 19%", "motion": "stretches Cd–O"}, {"frequency_cm-1": 279, "symmetry": "Au", "relative_intensity": 3, "raman_active": false, "kinetic_energy": "O 74%", "motion": "bends P₂O₇ groups"}, {"frequency_cm-1": 292, "symmetry": "Ag", "relative_intensity": null, "raman_active": true, "kinetic_energy": "O 74%, Cd 15%", "motion": "stretches Cd–O"}, {"frequency_cm-1": 337, "symmetry": "Ag", "relative_intensity": null, "raman_active": true, "kinetic_energy": "O 89%", "motion": "bends P₂O₇ groups"}, {"frequency_cm-1": 349, "symmetry": "Au", "relative_intensity": 0, "raman_active": false, "kinetic_energy": "O 85%", "motion": "bends P₂O₇ groups"}, {"frequency_cm-1": 358, "symmetry": "Au", "relative_intensity": 0, "raman_active": false, "kinetic_energy": "O 88%", "motion": "bends P₂O₇ groups"}, {"frequency_cm-1": 377, "symmetry": "Ag", "relative_intensity": null, "raman_active": true, "kinetic_energy": "O 92%", "motion": "bends P₂O₇ groups"}, {"frequency_cm-1": 379, "symmetry": "Ag", "relative_intensity": null, "raman_active": true, "kinetic_energy": "O 86%", "motion": "bends P₂O₇ groups"}, {"frequency_cm-1": 404, "symmetry": "Au", "relative_intensity": 2, "raman_active": false, "kinetic_energy": "O 87%", "motion": "bends P₂O₇ groups"}, {"frequency_cm-1": 429, "symmetry": "Au", "relative_intensity": 3, "raman_active": false, "kinetic_energy": "O 94%", "motion": "bends P₂O₇ groups"}, {"frequency_cm-1": 433, "symmetry": "Ag", "relative_intensity": null, "raman_active": true, "kinetic_energy": "O 96%", "motion": "bends P₂O₇ groups"}, {"frequency_cm-1": 473, "symmetry": "Ag", "relative_intensity": null, "raman_active": true, "kinetic_energy": "O 89%", "motion": "bends P₂O₇ groups"}, {"frequency_cm-1": 480, "symmetry": "Au", "relative_intensity": 5, "raman_active": false, "kinetic_energy": "O 83%, P 16%", "motion": "bends P₂O₇ groups"}, {"frequency_cm-1": 501, "symmetry": "Ag", "relative_intensity": null, "raman_active": true, "kinetic_energy": "O 76%, P 23%", "motion": "bends P₂O₇ groups"}, {"frequency_cm-1": 513, "symmetry": "Au", "relative_intensity": 30, "raman_active": false, "kinetic_energy": "O 72%, P 27%", "motion": "bends P₂O₇ groups"}, {"frequency_cm-1": 534, "symmetry": "Au", "relative_intensity": 19, "raman_active": false, "kinetic_energy": "O 74%, P 26%", "motion": "bends P₂O₇ groups"}, {"frequency_cm-1": 534, "symmetry": "Ag", "relative_intensity": null, "raman_active": true, "kinetic_energy": "O 79%, P 21%", "motion": "bends P₂O₇ groups"}, {"frequency_cm-1": 542, "symmetry": "Au", "relative_intensity": 11, "raman_active": false, "kinetic_energy": "O 78%, P 22%", "motion": "bends P₂O₇ groups"}, {"frequency_cm-1": 553, "symmetry": "Ag", "relative_intensity": null, "raman_active": true, "kinetic_energy": "O 64%, P 36%", "motion": "bends P₂O₇ groups"}, {"frequency_cm-1": 558, "symmetry": "Au", "relative_intensity": 11, "raman_active": false, "kinetic_energy": "O 76%, P 23%", "motion": "bends P₂O₇ groups"}, {"frequency_cm-1": 576, "symmetry": "Ag", "relative_intensity": null, "raman_active": true, "kinetic_energy": "O 78%, P 21%", "motion": "bends P₂O₇ groups"}, {"frequency_cm-1": 596, "symmetry": "Au", "relative_intensity": 3, "raman_active": false, "kinetic_energy": "O 77%, P 22%", "motion": "bends P₂O₇ groups"}, {"frequency_cm-1": 600, "symmetry": "Ag", "relative_intensity": null, "raman_active": true, "kinetic_energy": "O 77%, P 23%", "motion": "bends P₂O₇ groups"}, {"frequency_cm-1": 714, "symmetry": "Au", "relative_intensity": 9, "raman_active": false, "kinetic_energy": "O 51%, P 49%", "motion": "stretches P–O symmetrically"}, {"frequency_cm-1": 732, "symmetry": "Ag", "relative_intensity": null, "raman_active": true, "kinetic_energy": "O 53%, P 47%", "motion": "stretches P–O symmetrically"}, {"frequency_cm-1": 907, "symmetry": "Ag", "relative_intensity": null, "raman_active": true, "kinetic_energy": "O 81%, P 19%", "motion": "stretches P–O"}, {"frequency_cm-1": 914, "symmetry": "Au", "relative_intensity": 79, "raman_active": false, "kinetic_energy": "O 81%, P 19%", "motion": "stretches P–O"}, {"frequency_cm-1": 993, "symmetry": "Ag", "relative_intensity": null, "raman_active": true, "kinetic_energy": "O 94%", "motion": "stretches P–O"}, {"frequency_cm-1": 997, "symmetry": "Au", "relative_intensity": 10, "raman_active": false, "kinetic_energy": "O 97%", "motion": "stretches P–O"}, {"frequency_cm-1": 1022, "symmetry": "Au", "relative_intensity": 10, "raman_active": false, "kinetic_energy": "O 79%, P 21%", "motion": "stretches P–O symmetrically"}, {"frequency_cm-1": 1023, "symmetry": "Ag", "relative_intensity": null, "raman_active": true, "kinetic_energy": "O 73%, P 27%", "motion": "stretches P–O"}, {"frequency_cm-1": 1058, "symmetry": "Au", "relative_intensity": 100, "raman_active": false, "kinetic_energy": "O 58%, P 42%", "motion": "stretches P–O antisymmetrically"}, {"frequency_cm-1": 1060, "symmetry": "Ag", "relative_intensity": null, "raman_active": true, "kinetic_energy": "O 60%, P 40%", "motion": "stretches P–O antisymmetrically"}, {"frequency_cm-1": 1080, "symmetry": "Ag", "relative_intensity": null, "raman_active": true, "kinetic_energy": "O 64%, P 36%", "motion": "stretches P–O antisymmetrically"}, {"frequency_cm-1": 1083, "symmetry": "Au", "relative_intensity": 31, "raman_active": false, "kinetic_energy": "O 58%, P 42%", "motion": "stretches P–O antisymmetrically"}, {"frequency_cm-1": 1101, "symmetry": "Au", "relative_intensity": 85, "raman_active": false, "kinetic_energy": "O 55%, P 45%", "motion": "stretches P–O antisymmetrically"}, {"frequency_cm-1": 1140, "symmetry": "Ag", "relative_intensity": null, "raman_active": true, "kinetic_energy": "O 58%, P 42%", "motion": "stretches P–O antisymmetrically"}, {"frequency_cm-1": 1142, "symmetry": "Ag", "relative_intensity": null, "raman_active": true, "kinetic_energy": "O 58%, P 42%", "motion": "stretches P–O antisymmetrically"}, {"frequency_cm-1": 1146, "symmetry": "Au", "relative_intensity": 32, "raman_active": false, "kinetic_energy": "O 58%, P 42%", "motion": "stretches P–O antisymmetrically"}]}, "structure": {"cell": {"a": 6.623, "b": 6.655, "c": 6.799, "alpha": 84.23, "beta": 64.85, "gamma": 82.2}, "sites": [["Cd", "2i", 0.1182, 0.1616, 0.2511], ["Cd", "2i", 0.2746, 0.3606, 0.6613], ["P", "2i", 0.2369, 0.6598, 0.2451], ["P", "2i", 0.3616, 0.8649, 0.8096], ["O", "2i", 0.0712, 0.8355, 0.3643], ["O", "2i", 0.1008, 0.5059, 0.2157], ["O", "2i", 0.2108, 0.7432, 0.7653], ["O", "2i", 0.2578, 0.0797, 0.8855], ["O", "2i", 0.3925, 0.568, 0.3492], ["O", "2i", 0.4006, 0.1377, 0.3676], ["O", "2i", 0.4035, 0.7476, 0.0137]], "relaxed_in": "r²SCAN", "starting_structure": "a calculated one from the Materials Project"}, "ground_state": {"method": "r²SCAN", "program": "dft", "energy_above_hull_meV_per_atom": 0, "magnetic_order": "none"}, "notes_on_the_results": {"notes": ["The second strongest line, at 1101 cm⁻¹, is 85% as strong as the strongest, so a small error could make them change places.", "The Born charges, as means over directions and each element's atoms, are 2.54 for Cd, 3.59 for P and −1.75 for O. A line's dipole needn't follow from the mean Born charges, since their principal values run from −3.38 to −1.02 for O."]}, "run_times": {"this_property": ["r²SCAN DFPT Γ-point phonons, permittivity and Born charges with their ground state (22 atoms, 36 k-points, further k-points of its own for the field's response): 69 s on 16 vCPUs (AMD EPYC)."]}}